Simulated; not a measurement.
{"formula": "Ti2RhIr5", "space_group": "Pbam", "property": "electric field gradients and quadrupole couplings", "method": {"name": "r²SCAN", "program": "dft", "known_error": "These runs use's own PAW data, which differ from the ground state's."}, "notes": ["The gradients are for atoms at rest. Vzz is the tensor's principal value of largest size. A coupling is the size of eQVzz/h, for the isotope's tabulated quadrupole moment Q (Stone, IAEA, INDC(NDS)-0833, 2021). A site's number counts its element's sites in the structure's order.", "Spin–orbit coupling is left out, which can move the gradients at and beside Ir. In our tests it moved some heavy elements' by next to nothing, and Bi's in Bi₂Se₃ by over half."], "caution": "Some of these results are doubtful; see the notes after them.", "values": {"sites": {"Ti": {"Vzz_1e21_V_per_m2": -0.2, "asymmetry": 0.7, "isotope": "49Ti", "quadrupole_coupling_size_MHz": 1.17, "highest_NQR_line_MHz": 0.237}, "Rh": {"Vzz_1e21_V_per_m2": -2.12, "asymmetry": 0.37}, "Ir1": {"Vzz_1e21_V_per_m2": -5.77, "asymmetry": 0.32, "Vzz_axis": "at 29° to its shortest bond (to Ir)", "isotope": "191Ir", "quadrupole_coupling_size_MHz": 114, "highest_NQR_line_MHz": 57.8}, "Ir2": {"Vzz_1e21_V_per_m2": -4.86, "asymmetry": 0.23, "Vzz_axis": "along c", "isotope": "191Ir", "quadrupole_coupling_size_MHz": 95.9, "highest_NQR_line_MHz": 48.4}, "Ir3": {"Vzz_1e21_V_per_m2": -4.76, "asymmetry": 0.14, "Vzz_axis": "at 55° to its shortest bond (to Ir)", "isotope": "191Ir", "quadrupole_coupling_size_MHz": 93.9, "highest_NQR_line_MHz": 47.1}}}, "structure": {"cell": {"a": 5.439, "b": 10.879, "c": 3.846}, "sites": [["Ti", "4g", 0.2497, 0.125, 0], ["Rh", "2b", 0, 0, 0.5], ["Ir", "2d", 0, 0.5, 0.5], ["Ir", "4g", 0.2498, 0.3747, 0], ["Ir", "4h", 0.0017, 0.7493, 0.5]], "relaxed_in": "r²SCAN", "starting_structure": "a calculated one from the Alexandria database"}, "ground_state": {"method": "r²SCAN", "program": "dft", "energy_above_hull_meV_per_atom": 0, "magnetic_order": "none"}, "notes_on_the_results": {"notes": ["By Löwdin's projections in the DFT code, Ir1's d orbitals hold 7.91 electrons, and dxy + dx²−y² − (dxz + dyz)/2 − dz² is +0.07, with z along the axis of Vzz; Ir2's d orbitals hold 7.91 electrons, and dxy + dx²−y² − (dxz + dyz)/2 − dz² is +0.08, with z along the axis of Vzz; Ir3's d orbitals hold 7.91 electrons, and dxy + dx²−y² − (dxz + dyz)/2 − dz² is +0.08, with z along the axis of Vzz. These counts move charge from anions to cations, so they compare only between sites with like neighbours, and to about 0.03 electron. A positive imbalance makes Vzz more positive, but uneven p orbitals, which aren't counted, often outweigh it.", "The gradient at Ir1, Ir2 and Ir3 is less sure than the known error says.", "At Ti and Rh, a coarser mesh of k-points may change the gradient by up to a quarter, or by 0.04 × 10²¹ V/m² where it is small."]}, "run_times": {"this_property": ["r²SCAN single point with electric field gradients (16 atoms, 840 k-points): 1.7 min on 4 vCPUs (Intel Xeon).", "r²SCAN single point with electric field gradients on a coarser k-mesh as a check (16 atoms, 420 k-points): 2.3 min on 4 vCPUs (Intel Xeon).", "r²SCAN single point (16 atoms, 420 k-points): 21 s on 16 vCPUs (AMD EPYC).", "Together these used 21 vCPU-minutes."]}}